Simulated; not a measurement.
{"formula": "ScHfFeRu", "space_group": "P4mm", "property": "Mössbauer parameters", "of": {"nucleus": "99Ru"}, "method": {"name": "r²SCAN", "program": "dft", "known_error": "In our tests its isomer shifts missed 11 measured ones by 0.06 mm/s on average, of a range of 1.9."}, "notes": ["The parameters are for atoms at rest. Velocities are for the γ ray of 89.4 keV. The coupling is eQVzz, for the excited level's tabulated quadrupole moment Q of +231 mb (Stone, IAEA, INDC(NDS)-0833, 2021).", "The hyperfine field rests on the calculated magnetic order, leaves out its orbital and dipolar parts, which can be as large, and isn't given as a value. In our tests on two oxides, with parallel spins, it was 0.9 and 2.9 times the measured one.", "The isomer shift is against Ru metal, from the density at the nucleus by a straight line that is fitted to the measured shifts of 11 sites. Four of those are complex ions, which we calculated in salts of our own choice. We haven't compared this nucleus's calculated couplings with measured ones.", "Spin–orbit coupling is left out, which can move the gradients at and beside Hf. In our tests it moved some heavy elements' by next to nothing, and Bi's in Bi₂Se₃ by over half.", "The gradients are those of the magnetic state, whose order, uneven filling of the orbitals or slight distortion can give a site a gradient or an asymmetry that the structure's symmetry forbids.", "A range runs over a site's atoms, which the magnetic state makes differ.", "The remaining notes are on the crystal's structure and ground state.", "r²SCAN puts the magnetic metals Cr, Fe and Co too low in energy beside many of their compounds, so one that has been made can seem unstable, most of all where that element is among its competing phases.", "r²SCAN can give a metal moments that are too large, or that the real one lacks, and can choose the wrong order."], "caution": "Some of these results are doubtful; see the notes after them.", "values": {"sites": {"Ru": {"isomer_shift_mm_per_s": -0.06, "quadrupole_coupling_mm_per_s": {"from": -0.03, "to": 0.15}, "Vzz_1e21_V_per_m2": {"from": -0.34, "to": 1.91}, "asymmetry": 0, "Vzz_axis": "along c", "contact_hyperfine_field_T": null}}}, "structure": {"cell": {"a": 3.21, "c": 6.379}, "sites": [["Sc", "1a", 0, 0, 0], ["Hf", "1a", 0, 0, 0.4999], ["Fe", "1b", 0.5, 0.5, 0.2575], ["Ru", "1b", 0.5, 0.5, 0.7436]], "relaxed_in": "r²SCAN", "starting_structure": "a calculated one from the Alexandria database"}, "ground_state": {"method": "r²SCAN", "program": "dft", "energy_above_hull_meV_per_atom": 132, "magnetic_order": "antiferromagnetic"}, "notes_on_the_results": {"notes": ["At Ru, a coarser mesh of k-points changes the quadrupole coupling by 0.01 mm/s.", "At Ru the calculation gives a contact hyperfine field of size 3.8 to 6.7 T.", "By Löwdin's projections, Ru's d orbitals hold 7.52 electrons, and dxy + dx²−y² − (dxz + dyz)/2 − dz² is 0.00, with z along the axis of Vzz. These counts move charge from anions to cations, so they compare only between sites with like neighbours, and to about 0.03 electron. A positive imbalance makes Vzz more positive, but uneven p orbitals, which aren't counted, often outweigh it."]}, "run_times": {"this_property": ["r²SCAN single point with electric field gradients, 2 runs (16 atoms, spin-polarised): 73 s (324 k-points) and 1.9 min (784 k-points) on 16 vCPUs (AMD EPYC).", "r²SCAN single point (16 atoms, 324 k-points, spin-polarised): 93 s on 16 vCPUs (AMD EPYC).", "Together these used 75 vCPU-minutes."]}}